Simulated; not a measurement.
{"formula": "Hg3AsS4Br", "space_group": "P6_3mc", "property": "relaxed structure and ground state", "method": {"name": "RPBE", "program": "dft", "in_general": "The crystal is relaxed with density functional theory in a plane-wave PAW code, using RPBE, a GGA functional, with spin. DFT starts from a learned potential's guess (PET-MAD or PET-OMat) where that lies near the starting structure, and from the starting structure too where the guess goes far. A few collinear magnetic orders are tried wherever a moment survives, and the relaxation keeps the starting symmetry unless such an order lowers it. All this is at 0 K, for perfectly ordered crystals, without zero-point energy, spin–orbit coupling, a Hubbard U or long-range dispersion forces."}, "structure": {"cell": {"a": 7.633, "c": 13.32}, "sites": [["Hg", "6c", 0.4996, 0.5004, 0], ["As", "2a", 0, 0, -0.0055], ["S", "2b", "1/3", "2/3", 0.0903], ["S", "6c", 0.1511, 0.8489, 0.407], ["Br", "2b", "1/3", "2/3", 0.6521]], "relaxed_in": "RPBE", "starting_structure": "a measured one from the Crystallography Open Database", "before_relaxation": {"space_group": "P6_3mc", "cell": {"a": 7.43, "c": 9.364}, "sites": [["Hg", "6c", 0.4954, 0.5046, 0], ["As", "2a", 0, 0, 0.018], ["S", "2b", "1/3", "2/3", 0.137], ["S", "6c", 0.1488, 0.8512, 0.3852], ["Br", "2b", "1/3", "2/3", 0.7216]]}}, "values": {"volume_Å3_per_atom": 37.33, "density_g_per_cm3": 4.37, "formation_energy_eV_per_atom": -0.117, "band_gap_eV": 1.85, "least_direct_gap_eV": 1.85, "magnetic_order": "none"}, "measured": ["Measured at an unlisted temperature: a = 7.430 Å and c = 9.364 Å (Inorganic Chemistry, 2000; COD 4321634). The relaxed volume is 50.1% larger. In the measured cell, the relaxed fractional coordinates put the farthest atom 0.57 Å from its measured place. One Hg atom's 3 nearest S in the measured crystal lie at a mean of 2.51 Å, and in the relaxed one the same atoms lie at a mean of 2.59 Å. Either the calculation or the measurement may be at fault, since published coordinates are often much less sure than the cell."], "notes_on_the_results": {"notes": ["Relaxed Hg₃AsS₄Br: space group P6_3mc, 18 atoms in the primitive cell, 37.33 Å³ per atom, 4.37 g/cm³", "Neighbours: Hg has 3 S (1 at 2.51 and 2 at 2.63 Å) and 1 Br at 3.00 Å [HgS₃Br, with angles of 92, 105, 109 and 124°]. As has 3 S at 2.31 Å [AsS₃ trigonal pyramid]. S1 has 3 Hg at 2.51 Å. S2 has 1 As at 2.31 Å and 2 Hg at 2.63 Å. Br has 3 Hg at 3.00 Å. The shortest Hg–Hg distance is 3.81 Å.", "The strongest bonds, judged by their lengths, form layers, and the shortest contact between those is S–S at 4.86 Å.", "DFT ends in this structure from a learned potential's guess, which lay near the starting structure.", "Formation energy: −0.117 eV per atom, from fcc Hg (space group Fm-3m, not its usual form), grey As (space group R-3m), orthorhombic S₈ (space group Fddd) and solid Br₂ (space group Cmce).", "Magnetism: no moments survive from a start with parallel spins.", "Band gap (RPBE): 1.85 eV, direct, at Γ."]}, "run_times": {"this_calculation": ["The learned potential PET-MAD, first guess at the structure, which DFT may not use (18 atoms): 10 s on 4 vCPUs (AMD EPYC).", "RPBE single point (18 atoms, 3×3×3 k-mesh, spin-polarised): 25 s on 4 vCPUs (AMD EPYC).", "RPBE relaxation, 2 runs (18 atoms): 26 s (18 k-points, 2 steps) and 70 s (3×3×3 k-mesh, 12 steps) on 4 vCPUs (Intel Xeon).", "RPBE relaxation (18 atoms, 75 k-points, 2 steps): 12 s on 16 vCPUs (AMD EPYC).", "RPBE single point with band energies, 2 runs (18 atoms, 18 k-points): 16 s (bands at 3 k-points) and 35 s (bands at 21 k-points) on 4 vCPUs (AMD EPYC).", "Together these used 15 vCPU-minutes."]}}